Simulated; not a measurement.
{"formula": "PuMoF6", "space_group": "C2/m", "property": "effective masses", "method": {"name": "r²SCAN+U without spin–orbit coupling or phonons, as the bare bands' conductivity masses, averaged over each edge's carriers at 300 K", "program": "The DFT code and BoltzTraP2 26.3.1"}, "notes": ["A carrier's mass is the harmonic mean over directions.", "The distance to the next band is the least at one k-point, among the states within 0.1 eV of the edge.", "A density-of-states mass is that of one band with both spins which would hold as many carriers.", "The moments are held in their order, which a real crystal may have lost at 300 K. Another order, even of nearly the same energy, can halve or double a heavy mass.", "Values are capped at 50 mₑ. A heavier mass is only rough, and the interpolation's noise can make it far too light.", "These masses can depend strongly on the U, and with the same U two codes differed by a quarter in one of our tests. Real carriers in such a crystal may hop as small polarons, which are left out.", "In reality an actinide's 5f bands are much changed by spin–orbit coupling and by correlation, which are left out, so the figures for any edge that is made of them are only a rough guide.", "Coordinates of k are in the reciprocal axes of the conventional cell.", "The remaining notes are on the crystal's structure and ground state.", "A partly filled 5f shell has several states in r²SCAN, and a calculation can end in one that is up to 0.1 eV per atom above the lowest, with another gap and another ranking of the magnetic orders.", "r²SCAN puts the filled 5f levels of plutonium too high and the empty ones too low, so the real gap may be much wider than r²SCAN's, as it was by 1.5 to 2 eV in our tests of three dioxides.", "With spin–orbit coupling a gap in r²SCAN+U is usually too narrow, so it needn't be nearer the real one than the gap without.", "r²SCAN+U can choose the wrong magnetic order, or give one to a crystal that really has none."], "caution": "Some of these results are doubtful; see the notes after them.", "structure": {"cell": {"a": 6.657, "b": 6.202, "c": 5.708, "beta": 109.11}, "sites": [["Pu", "2a", 0, 0, 0], ["Mo", "2d", 0, 0.5, 0.5], ["F", "4i", 0.1812, 0, 0.4371], ["F", "8j", 0.1069, 0.2944, 0.8032]], "relaxed_in": "r²SCAN+U (U = 2.7 eV on Mo)", "starting_structure": "a calculated one from the Alexandria database"}, "values": {"electron_mass_mₑ": 25, "electron_masses_by_direction_mₑ": {"along b": 20, "at 5° from a": 20, "at 5° from the normal to the ab plane": "over 50"}, "electron_density_of_states_mass_mₑ": 11, "effective_density_of_conduction_states_at_300_K_per_cm3": 9.7e+20, "conduction_bottom_at": "zone-boundary point k = (0, 0, 0.5)", "distance_to_the_next_conduction_band_of_its_spin_eV": 0.19, "distance_to_the_conduction_bottom_of_the_other_spin_eV": 1.67, "hole_mass_mₑ": "over 50", "hole_masses_by_direction_mₑ": {"at 2° from c": "over 50", "at 2° from the normal to the bc plane": "over 50", "along b": "over 50"}, "hole_density_of_states_mass_mₑ": 23, "effective_density_of_valence_states_at_300_K_per_cm3": 2.8e+21, "valence_top_at": "zone-boundary point k = (0, 0, 0.5)", "distance_to_the_next_valence_band_of_its_spin_eV": 0.28, "distance_to_the_valence_top_of_the_other_spin_eV": "over 3"}, "ground_state": {"method": "r²SCAN+U", "program": "dft", "energy_above_hull_meV_per_atom": 94, "magnetic_order": "ferromagnetic"}, "notes_on_the_results": {"notes": ["Electrons, whose edge lies at the zone-boundary point k = (0, 0, 0.5): 19.7 mₑ along b, 19.9 at 5° from a and 53 at 5° from the normal to the ab plane, with a harmonic mean of 25.0. Their density-of-states mass, that of one band with both spins which would hold as many carriers as all their valleys do, is 11.5 mₑ. At the edge's own wavevector, the next band of its spin lies 0.27 eV higher. Among the states within 0.1 eV of the edge, that vertical distance falls to about 0.19 eV. The other spin's edge lies about 1.67 eV higher.", "Holes, whose edge lies at the zone-boundary point k = (0, 0, 0.5): 69 mₑ at 2° from c, 430 at 2° from the normal to the bc plane and 460 along b, with a harmonic mean of 160. Their density-of-states mass, that of one band with both spins which would hold as many carriers as all their valleys do, is 23.4 mₑ. At the edge's own wavevector, the next band of its spin lies 0.36 eV lower. Among the states within 0.1 eV of the edge, that vertical distance falls to about 0.28 eV. The other spin's edge lies about 4.34 eV lower.", "HSE06 puts the valence top at zone-boundary point k = (1, 0, −0.5), so the holes' masses may differ from these.", "The gap of these bands, 0.95 eV, is well under HSE06's, 3.26, so their edges may be other states than the real ones, or have other shapes.", "The remaining notes are on the crystal's structure and ground state.", "Started from a learned potential's guess instead, DFT relaxes the crystal into another form, with space group P-1 and 16.46 Å³ per atom, which is 5 meV per atom lower.", "The ground state's moments on plutonium are the spins alone, without the orbital moments that spin–orbit coupling brings. The real moments on plutonium, and their order, may be quite different, or they may vanish."], "on_the_method": {"known_error": "We have no test on magnets or on bands as narrow as its electrons' and holes', whose masses depend strongly on the functional and the U, and whose real carriers often hop as small polarons."}}, "run_times": {"this_property": ["r²SCAN+U single point with band energies, 4 runs (8 atoms, 360 k-points, spin-polarised): from 34 s (bands at 24 k-points) to 52 s (bands at 320 k-points) on 16 vCPUs (Intel Xeon), summing to 2.9 min.", "BoltzTraP2, band interpolation and Boltzmann transport (8 atoms, 5 bands, 138 irreducible k-points): 5 s on 4 vCPUs (AMD EPYC).", "Together these used 46 vCPU-minutes."]}}